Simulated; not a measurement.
{"formula": "Ce2Sn5", "space_group": "Cmmm", "property": "Mössbauer parameters", "of": {"nucleus": "119Sn"}, "method": {"name": "r²SCAN", "program": "dft", "known_error": "These runs use the DFT code's usual PAW data, as the ground state did."}, "notes": ["The parameters are for atoms at rest. Velocities are for the γ ray of 23.87 keV. The splitting has the sign of eQVzz, for the excited level's tabulated quadrupole moment Q of −132 mb (Stone, IAEA, INDC(NDS)-0833, 2021). A site's number counts its element's sites in the structure's order.", "The hyperfine field rests on the calculated magnetic order, leaves out its orbital and dipolar parts, and isn't given as a value. At Sb in Pd₂MnSb it was 15% too large (Phys. Rev. C 13, OSTI 7362589).", "The isomer shift is against CaSnO₃ or SnO₂, from the density at the nucleus by a straight line that is fitted to the measured shifts of 27 sites. How well it ranks similar crystals hasn't been tested.", "Spin–orbit coupling is left out, which can move the gradients at and beside Ce and Sn. In our tests it moved some heavy elements' by next to nothing, and Bi's in Bi₂Se₃ by over half.", "The gradients are those of the magnetic state, whose order, uneven filling of the orbitals or slight distortion can give a site a gradient or an asymmetry that the structure's symmetry forbids.", "The remaining notes are on the crystal's structure and ground state.", "r²SCAN leaves the 4f electron of trivalent Ce at the Fermi level, which can make an insulator a metal. A partly filled 4f shell has several states in r²SCAN, and a calculation can end in one that is up to 0.1 eV per atom above the lowest.", "r²SCAN can give a metal moments that are too large, or that the real one lacks, and can choose the wrong order."], "caution": "The crystal's structure or ground state is in some doubt; see the notes after the results.", "values": {"sites": {"Sn1": {"isomer_shift_mm_per_s": 2.38, "quadrupole_splitting_mm_per_s": -1.66, "Vzz_1e21_V_per_m2": 19.2, "asymmetry": 0.49, "Vzz_axis": "along c", "contact_hyperfine_field_T": null}, "Sn2": {"isomer_shift_mm_per_s": 2.36, "quadrupole_splitting_mm_per_s": -1.53, "Vzz_1e21_V_per_m2": 18.3, "asymmetry": 0.22, "Vzz_axis": "along a", "contact_hyperfine_field_T": null}, "Sn3": {"isomer_shift_mm_per_s": 2.37, "quadrupole_splitting_mm_per_s": -1.86, "Vzz_1e21_V_per_m2": 22.0, "asymmetry": 0.38, "Vzz_axis": "along c", "contact_hyperfine_field_T": null}, "Sn4": {"isomer_shift_mm_per_s": 2.47, "quadrupole_splitting_mm_per_s": -1.69, "Vzz_1e21_V_per_m2": 20.2, "asymmetry": 0.27, "Vzz_axis": "along b", "contact_hyperfine_field_T": null}, "Sn5": {"isomer_shift_mm_per_s": 2.2, "quadrupole_splitting_mm_per_s": 1.8, "Vzz_1e21_V_per_m2": -19.9, "asymmetry": 0.76, "Vzz_axis": "along c", "contact_hyperfine_field_T": null}, "Sn6": {"isomer_shift_mm_per_s": 2.34, "quadrupole_splitting_mm_per_s": -1.67, "Vzz_1e21_V_per_m2": 19.7, "asymmetry": 0.33, "Vzz_axis": "along a", "contact_hyperfine_field_T": null}}, "mean_isomer_shift_mm_per_s": 2.35}, "structure": {"cell": {"a": 4.575, "b": 35.619, "c": 4.689}, "sites": [["Ce", "4i", 0, 0.2983, 0], ["Ce", "4i", 0, 0.4322, 0], ["Sn", "2a", 0, 0, 0], ["Sn", "2c", 0.5, 0, 0.5], ["Sn", "4i", 0, 0.1361, 0], ["Sn", "4j", 0, 0.0712, 0.5], ["Sn", "4j", 0, 0.2224, 0.5], ["Sn", "4j", 0, 0.363, 0.5]], "relaxed_in": "r²SCAN", "starting_structure": "a calculated one from the Materials Project"}, "ground_state": {"method": "r²SCAN", "program": "dft", "energy_above_hull_meV_per_atom": 0, "magnetic_order": "antiferromagnetic", "kind_of_order_is_decided_in_this_method": false}, "notes_on_the_results": {"notes": ["At Sn1 the calculation gives a contact hyperfine field of zero.", "At Sn2 the calculation gives a contact hyperfine field of zero.", "At Sn3 the calculation gives a contact hyperfine field of size 0.3 T.", "At Sn4 the calculation gives a contact hyperfine field of zero.", "At Sn5 the calculation gives a contact hyperfine field of zero.", "At Sn6 the calculation gives a contact hyperfine field of zero.", "By Löwdin's projections in the DFT code, Sn3's valence shell holds 1.47 s and 2.52 p electrons, of which the p orbital along the axis of Vzz holds 0.71 electrons, and the two across it 0.91 each on average; Sn4's valence shell holds 1.49 s and 2.47 p electrons, of which the p orbital along the axis of Vzz holds 0.70 electrons, and the two across it 0.88 each on average; Sn5's valence shell holds 1.45 s and 2.72 p electrons, of which the p orbital along the axis of Vzz holds 1.07 electrons, and the two across it 0.82 each on average. These counts move charge from anions to cations, so they compare only between sites with like neighbours, and to about 0.03 electron. In our tests such counts followed large changes of a gradient, but not always those of about 10%. In a few test crystals an s electron was worth about +3.6 mm/s of shift, and a p electron −0.4.", "The remaining notes are on the crystal's structure and ground state.", "Learned potentials relaxed some other structures of this formula and put them higher, and DFT didn't calculate them, so one may still be lower.", "The magnetic order is undecided, since the lowest states are too close to rank with confidence."]}, "run_times": {"this_property": ["r²SCAN single point with electric field gradients (28 atoms, 147 k-points, spin-polarised): 3.9 min on 16 vCPUs (Intel Xeon).", "r²SCAN single point with electric field gradients on a coarser k-mesh as a check (28 atoms, 96 k-points, spin-polarised): 9.4 min on 16 vCPUs (Intel Xeon).", "r²SCAN single point (28 atoms, 240 k-points, spin-polarised): 15 min on 16 vCPUs (AMD EPYC).", "Together these used 7.6 vCPU-hours."]}}